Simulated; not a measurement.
{"formula": "C13H9BrO", "space_group": "P-1", "property": "Bader charges", "method": {"name": "r²SCAN+rVV10, with Bader's analysis of the density", "program": "our DFT code", "known_error": "In our tests on over 100 crystals, our DFT code's and VASP's mean charges of an element differed by 0.01 e in the median, and by about 0.3 e at most, in perchlorates, where our DFT code's match a calculation with all the electrons."}, "notes": ["Sites are numbered by element in the order of the structure's list, and are given only where an element's atoms differ by 0.05 e or more.", "A Bader charge is not an oxidation state: in a salt it's usually smaller, and in an alloy it also counts how the atoms share the space.", "Our own script averages the atoms' charges, and gives any maximum of the density on a bond between two like atoms of a non-metal or metalloid to those atoms.", "The remaining notes are on the crystal's structure and ground state.", "In a crystal of molecules, the gap in r²SCAN+rVV10 was typically 35 to 45% narrower than by G₀W₀ in our tests."], "values": {"mean_charges_e": {"C": 0.04, "H": 0.08, "O": -1.18, "Br": -0.09}, "charges_of_unlike_sites_e": {"C1": -0.04, "C2": 1.0, "C3": -0.04, "C4": -0.05, "C5": -0.02, "C6": -0.03, "C7": -0.05, "C8": 0.01, "C9": -0.03, "C10": -0.03, "C11": -0.02, "C12": -0.13, "C13": 0.02, "H1": 0.1, "H2": 0.04, "H3": 0.08, "H4": 0.08, "H5": 0.05, "H6": 0.1, "H7": 0.08, "H8": 0.09, "H9": 0.07}, "mean_basin_volumes_Å3": {"C": 10.6, "H": 6.2, "O": 17.4, "Br": 37.5}}, "structure": {"cell": {"a": 6.045, "b": 7.082, "c": 11.947, "alpha": 97.8, "beta": 97.81, "gamma": 91.15}, "sites": [["C", "2i", 0.0082, 0.1398, 0.1813], ["C", "2i", 0.0246, 0.2657, 0.4975], ["C", "2i", 0.0479, 0.8433, 0.7093], ["C", "2i", 0.1026, 0.2438, 0.3837], ["C", "2i", 0.1099, 0.3382, 0.7078], ["C", "2i", 0.1836, 0.2689, 0.6043], ["C", "2i", 0.2126, 0.2152, 0.1627], ["C", "2i", 0.2448, 0.3337, 0.8106], ["C", "2i", 0.3094, 0.3157, 0.3648], ["C", "2i", 0.3628, 0.3028, 0.2546], ["C", "2i", 0.3952, 0.1929, 0.606], ["C", "2i", 0.4555, 0.2585, 0.8092], ["C", "2i", 0.4675, 0.8137, 0.2916], ["H", "2i", 0.0547, 0.6036, 0.2936], ["H", "2i", 0.1066, 0.9341, 0.8894], ["H", "2i", 0.208, 0.8979, 0.6938], ["H", "2i", 0.1884, 0.3889, 0.8905], ["H", "2i", 0.2568, 0.2036, 0.0772], ["H", "2i", 0.304, 0.8734, 0.291], ["H", "2i", 0.4274, 0.3858, 0.435], ["H", "2i", 0.4552, 0.1373, 0.5275], ["H", "2i", 0.5225, 0.3609, 0.2408], ["O", "2i", 0.1761, 0.7219, 0.497], ["Br", "2i", 0.3535, 0.7395, 0.0506]], "relaxed_in": "r²SCAN+rVV10", "starting_structure": "a measured one from the Crystallography Open Database"}, "ground_state": {"method": "r²SCAN+rVV10", "program": "our DFT code", "energy_above_hull_meV_per_atom": 209, "magnetic_order": "none"}, "run_times": {"this_property": ["Our DFT code, r²SCAN+rVV10 single point with Bader charges (48 atoms, 90 k-points): 30 s on 16 vCPUs (AMD EPYC)."]}}